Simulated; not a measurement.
{"formula": "(NH4)2V(NH3)Cl5", "space_group": "Pnma", "property": "Bader charges", "method": {"name": "r²SCAN+U+rVV10 (U = 1 eV on V), with Bader's analysis of the density", "program": "our DFT code", "known_error": "In our tests on over 100 crystals, our DFT code's and VASP's mean charges of an element differed by 0.01 e in the median, and by about 0.3 e at most, in perchlorates, where our DFT code's match a calculation with all the electrons."}, "notes": ["Sites are numbered by element in the order of the structure's list, and are given only where an element's atoms differ by 0.05 e or more.", "A Bader charge is not an oxidation state: in a salt it's usually smaller, and in an alloy it also counts how the atoms share the space.", "Our own script averages the atoms' charges, and gives any maximum of the density on a bond between two like atoms of a non-metal or metalloid to those atoms.", "The remaining notes are on the crystal's structure and ground state.", "In our tests on oxides, the gap in r²SCAN with a U missed measured ones by 0.5 eV on average, and was about as often too wide as too narrow.", "r²SCAN+U+rVV10 can choose the wrong magnetic order, or give one to a crystal that really has none."], "structure": {"cell": {"a": 13.33, "b": 10.597, "c": 6.709}, "sites": [["V", "4c", 0.1098, 0.25, 0.1875], ["N", "4c", 0.4893, 0.25, 0.5169], ["N", "8d", 0.1376, 0.5029, 0.6645], ["H", "4c", 0.4213, 0.25, 0.4468], ["H", "8d", 0.0118, 0.6726, 0.1069], ["H", "8d", 0.0647, 0.5121, 0.7123], ["H", "8d", 0.1376, 0.5001, 0.5107], ["H", "8d", 0.1684, 0.0788, 0.7213], ["H", "8d", 0.1784, 0.5791, 0.7131], ["Cl", "4c", -0.001, 0.25, 0.459], ["Cl", "4c", 0.2148, 0.25, 0.9023], ["Cl", "4c", 0.254, 0.25, 0.3934], ["Cl", "8d", 0.1062, 0.0199, 0.1837]], "relaxed_in": "r²SCAN+U+rVV10 (U = 1 eV on V)", "starting_structure": "a calculated one from the Materials Project"}, "values": {"mean_charges_e": {"V": 1.8, "N": -1.17, "H": 0.47, "Cl": -0.7}, "charges_of_unlike_sites_e": {"H1": 0.44, "H2": 0.43, "H3": 0.48, "H4": 0.5, "H5": 0.5, "H6": 0.49}, "mean_basin_volumes_Å3": {"V": 9.2, "N": 15.0, "H": 3.0, "Cl": 30.1}}, "ground_state": {"method": "r²SCAN+U+rVV10", "program": "our DFT code", "energy_above_hull_meV_per_atom": 0, "magnetic_order": "antiferromagnetic"}, "run_times": {"this_property": ["Our DFT code, r²SCAN+U+rVV10 single point with Bader charges (80 atoms, 54 k-points, spin-polarised): 4.7 min on 16 vCPUs (Intel Xeon)."]}}